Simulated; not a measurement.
{"formula": "Ba5(BO3)3Br", "space_group": "C222_1", "property": "infrared spectrum", "method": {"name": "r²SCAN, from the harmonic vibrations at Γ and the Born charges", "program": "dft", "known_error": "In our tests of r²SCAN on 200 measured infrared and Raman lines of 41 crystals, half of the frequencies were within 1.6% and nine in ten within 7%, soft ones worst, but no intensity was compared with a measurement."}, "notes": ["By symmetry, the optical modes are 24A, seen in Raman spectra alone; and 29B1 + 26B2 + 26B3, seen in both Raman and infrared spectra.", "Only a few kinds of bond are examined in naming a mode's motion, so it may also stretch others.", "The lines are at their harmonic, transverse frequencies. Stability away from Γ wasn't calculated. Intensities are areas, averaged over directions and for a mole of the formula as it's written. A relative one has the largest as 100, and is null where symmetry forbids the line. Brackets give the direction of the field that is absorbed. Only the main shares of the kinetic energy are given.", "The remaining notes are on the crystal's structure and ground state.", "The gap in r²SCAN is typically 20 to 30% too narrow, by our tests."], "structure": {"cell": {"a": 10.537, "b": 14.842, "c": 8.071}, "sites": [["Ba", "4a", 0.2417, 0, 0], ["Ba", "4b", 0, 0.3599, 0.25], ["Ba", "4b", 0, 0.6385, 0.25], ["Ba", "8c", 0.1394, 0.1314, 0.4334], ["B", "4a", 0.6236, 0, 0], ["B", "8c", 0.192, 0.2091, 0.0299], ["O", "4a", 0.4913, 0, 0], ["O", "8c", 0.1201, 0.1489, 0.1198], ["O", "8c", 0.1402, 0.2914, 0.9861], ["O", "8c", 0.1829, 0.3124, 0.4878], ["O", "8c", 0.186, 0.4995, 0.8494], ["Br", "4b", 0, 0.9433, 0.25]], "relaxed_in": "r²SCAN", "starting_structure": "a calculated one from the Materials Project"}, "values": {"infrared_active_lines": 81, "strongest_line_cm-1": 1175, "its_intensity_km_per_mol": 2979, "total_intensity_km_per_mol": 12244, "highest_polar_longitudinal_frequency_cm-1": 1315, "lines": [{"frequency_cm-1": 46, "symmetry": "B1 (∥ c)", "relative_intensity": 1, "raman_active": true, "kinetic_energy": "Ba 74%, O 17%"}, {"frequency_cm-1": 52, "symmetry": "B3 (∥ a)", "relative_intensity": 0, "raman_active": true, "kinetic_energy": "Ba 79%"}, {"frequency_cm-1": 56, "symmetry": "B2 (∥ b)", "relative_intensity": 0, "raman_active": true, "kinetic_energy": "Ba 73%, Br 22%"}, {"frequency_cm-1": 58, "symmetry": "B1 (∥ c)", "relative_intensity": 0, "raman_active": true, "kinetic_energy": "Ba 85%"}, {"frequency_cm-1": 63, "symmetry": "B2 (∥ b)", "relative_intensity": 2, "raman_active": true, "kinetic_energy": "Ba 75%"}, {"frequency_cm-1": 64, "symmetry": "B1 (∥ c)", "relative_intensity": 0, "raman_active": true, "kinetic_energy": "Ba 76%"}, {"frequency_cm-1": 67, "symmetry": "B1 (∥ c)", "relative_intensity": 1, "raman_active": true, "kinetic_energy": "Ba 92%"}, {"frequency_cm-1": 67, "symmetry": "B3 (∥ a)", "relative_intensity": 0, "raman_active": true, "kinetic_energy": "Ba 86%"}, {"frequency_cm-1": 67, "symmetry": "A", "relative_intensity": null, "raman_active": true, "kinetic_energy": "Ba 71%, Br 26%"}, {"frequency_cm-1": 72, "symmetry": "B1 (∥ c)", "relative_intensity": 0, "raman_active": true, "kinetic_energy": "Ba 89%"}, {"frequency_cm-1": 74, "symmetry": "A", "relative_intensity": null, "raman_active": true, "kinetic_energy": "Ba 77%, Br 22%"}, {"frequency_cm-1": 76, "symmetry": "B3 (∥ a)", "relative_intensity": 0, "raman_active": true, "kinetic_energy": "Ba 86%"}, {"frequency_cm-1": 80, "symmetry": "B2 (∥ b)", "relative_intensity": 0, "raman_active": true, "kinetic_energy": "Ba 69%, O 22%"}, {"frequency_cm-1": 80, "symmetry": "A", "relative_intensity": null, "raman_active": true, "kinetic_energy": "Ba 68%, Br 21%"}, {"frequency_cm-1": 84, "symmetry": "B3 (∥ a)", "relative_intensity": 0, "raman_active": true, "kinetic_energy": "Ba 89%"}, {"frequency_cm-1": 90, "symmetry": "B3 (∥ a)", "relative_intensity": 0, "raman_active": true, "kinetic_energy": "Br 61%, Ba 34%"}, {"frequency_cm-1": 92, "symmetry": "B1 (∥ c)", "relative_intensity": 0, "raman_active": true, "kinetic_energy": "Ba 60%, Br 32%"}, {"frequency_cm-1": 94, "symmetry": "A", "relative_intensity": null, "raman_active": true, "kinetic_energy": "Ba 86%"}, {"frequency_cm-1": 97, "symmetry": "B2 (∥ b)", "relative_intensity": 0, "raman_active": true, "kinetic_energy": "Ba 86%"}, {"frequency_cm-1": 100, "symmetry": "B2 (∥ b)", "relative_intensity": 0, "raman_active": true, "kinetic_energy": "Ba 78%"}, {"frequency_cm-1": 106, "symmetry": "A", "relative_intensity": null, "raman_active": true, "kinetic_energy": "Ba 68%, Br 25%"}, {"frequency_cm-1": 108, "symmetry": "B1 (∥ c)", "relative_intensity": 0, "raman_active": true, "kinetic_energy": "Br 46%, Ba 45%"}, {"frequency_cm-1": 111, "symmetry": "B3 (∥ a)", "relative_intensity": 0, "raman_active": true, "kinetic_energy": "Ba 84%"}, {"frequency_cm-1": 114, "symmetry": "B2 (∥ b)", "relative_intensity": 0, "raman_active": true, "kinetic_energy": "Ba 64%, Br 27%"}, {"frequency_cm-1": 119, "symmetry": "B1 (∥ c)", "relative_intensity": 0, "raman_active": true, "kinetic_energy": "Ba 77%"}, {"frequency_cm-1": 119, "symmetry": "B3 (∥ a)", "relative_intensity": 0, "raman_active": true, "kinetic_energy": "Ba 48%, O 32%, Br 17%"}, {"frequency_cm-1": 122, "symmetry": "B2 (∥ b)", "relative_intensity": 0, "raman_active": true, "kinetic_energy": "Ba 61%, O 38%"}, {"frequency_cm-1": 124, "symmetry": "A", "relative_intensity": null, "raman_active": true, "kinetic_energy": "Ba 68%, O 25%"}, {"frequency_cm-1": 127, "symmetry": "B3 (∥ a)", "relative_intensity": 0, "raman_active": true, "kinetic_energy": "Ba 51%, O 37%"}, {"frequency_cm-1": 132, "symmetry": "B1 (∥ c)", "relative_intensity": 0, "raman_active": true, "kinetic_energy": "O 43%, Ba 41%"}, {"frequency_cm-1": 132, "symmetry": "B2 (∥ b)", "relative_intensity": 0, "raman_active": true, "kinetic_energy": "Ba 58%, O 39%"}, {"frequency_cm-1": 134, "symmetry": "B1 (∥ c)", "relative_intensity": 6, "raman_active": true, "kinetic_energy": "O 46%, Ba 29%, Br 18%"}, {"frequency_cm-1": 136, "symmetry": "B1 (∥ c)", "relative_intensity": 7, "raman_active": true, "kinetic_energy": "O 48%, Ba 46%"}, {"frequency_cm-1": 140, "symmetry": "A", "relative_intensity": null, "raman_active": true, "kinetic_energy": "Ba 89%"}, {"frequency_cm-1": 144, "symmetry": "B3 (∥ a)", "relative_intensity": 1, "raman_active": true, "kinetic_energy": "Ba 58%, O 38%"}, {"frequency_cm-1": 145, "symmetry": "B2 (∥ b)", "relative_intensity": 0, "raman_active": true, "kinetic_energy": "O 90%", "motion": "turns BO₃ groups"}, {"frequency_cm-1": 152, "symmetry": "A", "relative_intensity": null, "raman_active": true, "kinetic_energy": "O 60%, Ba 31%"}, {"frequency_cm-1": 156, "symmetry": "B3 (∥ a)", "relative_intensity": 0, "raman_active": true, "kinetic_energy": "Br 50%, O 26%, Ba 20%"}, {"frequency_cm-1": 158, "symmetry": "B1 (∥ c)", "relative_intensity": 3, "raman_active": true, "kinetic_energy": "O 70%, Ba 17%", "motion": "shifts BO₃ groups"}, {"frequency_cm-1": 167, "symmetry": "A", "relative_intensity": null, "raman_active": true, "kinetic_energy": "O 91%", "motion": "turns BO₃ groups"}, {"frequency_cm-1": 167, "symmetry": "B1 (∥ c)", "relative_intensity": 3, "raman_active": true, "kinetic_energy": "Ba 37%, Br 33%, O 26%"}, {"frequency_cm-1": 169, "symmetry": "B3 (∥ a)", "relative_intensity": 7, "raman_active": true, "kinetic_energy": "O 71%, Ba 17%"}, {"frequency_cm-1": 172, "symmetry": "B1 (∥ c)", "relative_intensity": 0, "raman_active": true, "kinetic_energy": "O 69%, Ba 19%"}, {"frequency_cm-1": 173, "symmetry": "B2 (∥ b)", "relative_intensity": 20, "raman_active": true, "kinetic_energy": "O 73%, Ba 15%", "motion": "shifts BO₃ groups"}, {"frequency_cm-1": 173, "symmetry": "B3 (∥ a)", "relative_intensity": 8, "raman_active": true, "kinetic_energy": "O 64%, Ba 20%"}, {"frequency_cm-1": 183, "symmetry": "A", "relative_intensity": null, "raman_active": true, "kinetic_energy": "O 79%", "motion": "shifts BO₃ groups"}, {"frequency_cm-1": 184, "symmetry": "B1 (∥ c)", "relative_intensity": 3, "raman_active": true, "kinetic_energy": "O 85%", "motion": "turns BO₃ groups"}, {"frequency_cm-1": 187, "symmetry": "B2 (∥ b)", "relative_intensity": 9, "raman_active": true, "kinetic_energy": "O 80%"}, {"frequency_cm-1": 189, "symmetry": "B2 (∥ b)", "relative_intensity": 2, "raman_active": true, "kinetic_energy": "O 89%", "motion": "turns BO₃ groups"}, {"frequency_cm-1": 192, "symmetry": "B3 (∥ a)", "relative_intensity": 3, "raman_active": true, "kinetic_energy": "O 66%, Ba 22%"}, {"frequency_cm-1": 194, "symmetry": "B1 (∥ c)", "relative_intensity": 0, "raman_active": true, "kinetic_energy": "O 84%", "motion": "turns BO₃ groups"}, {"frequency_cm-1": 195, "symmetry": "B2 (∥ b)", "relative_intensity": 4, "raman_active": true, "kinetic_energy": "O 90%", "motion": "turns BO₃ groups"}, {"frequency_cm-1": 204, "symmetry": "B1 (∥ c)", "relative_intensity": 0, "raman_active": true, "kinetic_energy": "O 89%", "motion": "turns BO₃ groups"}, {"frequency_cm-1": 205, "symmetry": "A", "relative_intensity": null, "raman_active": true, "kinetic_energy": "O 82%", "motion": "shifts BO₃ groups"}, {"frequency_cm-1": 208, "symmetry": "A", "relative_intensity": null, "raman_active": true, "kinetic_energy": "O 91%", "motion": "turns BO₃ groups"}, {"frequency_cm-1": 208, "symmetry": "B3 (∥ a)", "relative_intensity": 2, "raman_active": true, "kinetic_energy": "O 76%"}, {"frequency_cm-1": 212, "symmetry": "B1 (∥ c)", "relative_intensity": 2, "raman_active": true, "kinetic_energy": "O 90%"}, {"frequency_cm-1": 216, "symmetry": "B2 (∥ b)", "relative_intensity": 0, "raman_active": true, "kinetic_energy": "O 80%"}, {"frequency_cm-1": 216, "symmetry": "B3 (∥ a)", "relative_intensity": 13, "raman_active": true, "kinetic_energy": "O 85%", "motion": "turns BO₃ groups"}, {"frequency_cm-1": 224, "symmetry": "A", "relative_intensity": null, "raman_active": true, "kinetic_energy": "O 78%", "motion": "shifts BO₃ groups"}, {"frequency_cm-1": 228, "symmetry": "B2 (∥ b)", "relative_intensity": 0, "raman_active": true, "kinetic_energy": "O 79%, B 19%", "motion": "shifts BO₃ groups"}, {"frequency_cm-1": 230, "symmetry": "B3 (∥ a)", "relative_intensity": 0, "raman_active": true, "kinetic_energy": "O 86%", "motion": "shifts BO₃ groups"}, {"frequency_cm-1": 239, "symmetry": "B1 (∥ c)", "relative_intensity": 2, "raman_active": true, "kinetic_energy": "O 83%", "motion": "shifts BO₃ groups"}, {"frequency_cm-1": 255, "symmetry": "A", "relative_intensity": null, "raman_active": true, "kinetic_energy": "O 88%", "motion": "turns BO₃ groups"}, {"frequency_cm-1": 264, "symmetry": "B2 (∥ b)", "relative_intensity": 0, "raman_active": true, "kinetic_energy": "O 84%", "motion": "shifts BO₃ groups"}, {"frequency_cm-1": 267, "symmetry": "B1 (∥ c)", "relative_intensity": 9, "raman_active": true, "kinetic_energy": "O 85%", "motion": "turns BO₃ groups"}, {"frequency_cm-1": 269, "symmetry": "A", "relative_intensity": null, "raman_active": true, "kinetic_energy": "O 97%", "motion": "turns BO₃ groups"}, {"frequency_cm-1": 288, "symmetry": "B2 (∥ b)", "relative_intensity": 0, "raman_active": true, "kinetic_energy": "O 85%"}, {"frequency_cm-1": 294, "symmetry": "B3 (∥ a)", "relative_intensity": 0, "raman_active": true, "kinetic_energy": "O 85%", "motion": "turns BO₃ groups"}, {"frequency_cm-1": 564, "symmetry": "A", "relative_intensity": null, "raman_active": true, "kinetic_energy": "O 91%", "motion": "bends BO₃ groups"}, {"frequency_cm-1": 567, "symmetry": "B1 (∥ c)", "relative_intensity": 0, "raman_active": true, "kinetic_energy": "O 91%", "motion": "bends BO₃ groups"}, {"frequency_cm-1": 569, "symmetry": "B3 (∥ a)", "relative_intensity": 0, "raman_active": true, "kinetic_energy": "O 90%", "motion": "bends BO₃ groups"}, {"frequency_cm-1": 570, "symmetry": "B1 (∥ c)", "relative_intensity": 0, "raman_active": true, "kinetic_energy": "O 91%", "motion": "bends BO₃ groups"}, {"frequency_cm-1": 572, "symmetry": "B2 (∥ b)", "relative_intensity": 1, "raman_active": true, "kinetic_energy": "O 91%", "motion": "bends BO₃ groups"}, {"frequency_cm-1": 578, "symmetry": "B3 (∥ a)", "relative_intensity": 2, "raman_active": true, "kinetic_energy": "O 92%", "motion": "bends BO₃ groups"}, {"frequency_cm-1": 579, "symmetry": "B2 (∥ b)", "relative_intensity": 0, "raman_active": true, "kinetic_energy": "O 94%", "motion": "bends BO₃ groups"}, {"frequency_cm-1": 580, "symmetry": "B1 (∥ c)", "relative_intensity": 0, "raman_active": true, "kinetic_energy": "O 93%", "motion": "bends BO₃ groups"}, {"frequency_cm-1": 582, "symmetry": "B3 (∥ a)", "relative_intensity": 0, "raman_active": true, "kinetic_energy": "O 92%", "motion": "bends BO₃ groups"}, {"frequency_cm-1": 582, "symmetry": "B2 (∥ b)", "relative_intensity": 0, "raman_active": true, "kinetic_energy": "O 94%", "motion": "bends BO₃ groups"}, {"frequency_cm-1": 586, "symmetry": "A", "relative_intensity": null, "raman_active": true, "kinetic_energy": "O 92%", "motion": "bends BO₃ groups"}, {"frequency_cm-1": 589, "symmetry": "A", "relative_intensity": null, "raman_active": true, "kinetic_energy": "O 90%", "motion": "bends BO₃ groups"}, {"frequency_cm-1": 750, "symmetry": "B1 (∥ c)", "relative_intensity": 6, "raman_active": true, "kinetic_energy": "B 80%, O 20%", "motion": "bends BO₃ groups"}, {"frequency_cm-1": 750, "symmetry": "A", "relative_intensity": null, "raman_active": true, "kinetic_energy": "B 80%, O 20%", "motion": "bends BO₃ groups"}, {"frequency_cm-1": 755, "symmetry": "B3 (∥ a)", "relative_intensity": 1, "raman_active": true, "kinetic_energy": "B 79%, O 21%", "motion": "bends BO₃ groups"}, {"frequency_cm-1": 757, "symmetry": "B2 (∥ b)", "relative_intensity": 0, "raman_active": true, "kinetic_energy": "B 79%, O 21%", "motion": "bends BO₃ groups"}, {"frequency_cm-1": 775, "symmetry": "B1 (∥ c)", "relative_intensity": 0, "raman_active": true, "kinetic_energy": "B 83%, O 17%", "motion": "bends BO₃ groups"}, {"frequency_cm-1": 777, "symmetry": "B2 (∥ b)", "relative_intensity": 7, "raman_active": true, "kinetic_energy": "B 83%, O 17%", "motion": "bends BO₃ groups"}, {"frequency_cm-1": 899, "symmetry": "B3 (∥ a)", "relative_intensity": 0, "raman_active": true, "kinetic_energy": "O 99%", "motion": "stretches B–O symmetrically"}, {"frequency_cm-1": 900, "symmetry": "B1 (∥ c)", "relative_intensity": 0, "raman_active": true, "kinetic_energy": "O 99%", "motion": "stretches B–O symmetrically"}, {"frequency_cm-1": 900, "symmetry": "A", "relative_intensity": null, "raman_active": true, "kinetic_energy": "O 100%", "motion": "stretches B–O symmetrically"}, {"frequency_cm-1": 901, "symmetry": "B3 (∥ a)", "relative_intensity": 0, "raman_active": true, "kinetic_energy": "O 100%", "motion": "stretches B–O symmetrically"}, {"frequency_cm-1": 902, "symmetry": "B2 (∥ b)", "relative_intensity": 0, "raman_active": true, "kinetic_energy": "O 99%", "motion": "stretches B–O symmetrically"}, {"frequency_cm-1": 905, "symmetry": "A", "relative_intensity": null, "raman_active": true, "kinetic_energy": "O 100%", "motion": "stretches B–O symmetrically"}, {"frequency_cm-1": 1173, "symmetry": "A", "relative_intensity": null, "raman_active": true, "kinetic_energy": "B 74%, O 26%", "motion": "stretches B–O antisymmetrically"}, {"frequency_cm-1": 1175, "symmetry": "B3 (∥ a)", "relative_intensity": 100, "raman_active": true, "kinetic_energy": "B 75%, O 25%", "motion": "stretches B–O antisymmetrically"}, {"frequency_cm-1": 1182, "symmetry": "B1 (∥ c)", "relative_intensity": 4, "raman_active": true, "kinetic_energy": "B 74%, O 26%", "motion": "stretches B–O antisymmetrically"}, {"frequency_cm-1": 1192, "symmetry": "A", "relative_intensity": null, "raman_active": true, "kinetic_energy": "B 75%, O 25%", "motion": "stretches B–O antisymmetrically"}, {"frequency_cm-1": 1213, "symmetry": "B3 (∥ a)", "relative_intensity": 5, "raman_active": true, "kinetic_energy": "B 74%, O 26%", "motion": "stretches B–O antisymmetrically"}, {"frequency_cm-1": 1225, "symmetry": "B2 (∥ b)", "relative_intensity": 5, "raman_active": true, "kinetic_energy": "B 73%, O 27%", "motion": "stretches B–O antisymmetrically"}, {"frequency_cm-1": 1230, "symmetry": "B1 (∥ c)", "relative_intensity": 43, "raman_active": true, "kinetic_energy": "B 76%, O 24%", "motion": "stretches B–O antisymmetrically"}, {"frequency_cm-1": 1240, "symmetry": "B1 (∥ c)", "relative_intensity": 21, "raman_active": true, "kinetic_energy": "B 75%, O 25%", "motion": "stretches B–O antisymmetrically"}, {"frequency_cm-1": 1244, "symmetry": "B3 (∥ a)", "relative_intensity": 16, "raman_active": true, "kinetic_energy": "B 75%, O 25%", "motion": "stretches B–O antisymmetrically"}, {"frequency_cm-1": 1245, "symmetry": "B2 (∥ b)", "relative_intensity": 19, "raman_active": true, "kinetic_energy": "B 75%, O 25%", "motion": "stretches B–O antisymmetrically"}, {"frequency_cm-1": 1256, "symmetry": "A", "relative_intensity": null, "raman_active": true, "kinetic_energy": "B 74%, O 25%", "motion": "stretches B–O antisymmetrically"}, {"frequency_cm-1": 1270, "symmetry": "B2 (∥ b)", "relative_intensity": 58, "raman_active": true, "kinetic_energy": "B 74%, O 26%", "motion": "stretches B–O antisymmetrically"}]}, "ground_state": {"method": "r²SCAN", "program": "dft", "energy_above_hull_meV_per_atom": 0, "magnetic_order": "none"}, "notes_on_the_results": {"notes": ["The Born charges, as means over directions and each element's atoms, are 2.66 for Ba, 1.98 for B, −2.00 for O and −1.19 for Br. A line's dipole needn't follow from the mean Born charges, since their principal values run from 0.27 to 3.01 for B and from −2.90 to −1.18 for O."]}, "run_times": {"this_property": ["r²SCAN DFPT Γ-point phonons, permittivity and Born charges with their ground state (36 atoms, 3×3×3 k-mesh, further k-points of its own for the field's response): 2.5 min on 16 vCPUs (AMD EPYC)."]}}